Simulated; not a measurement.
{"formula": "Zr2Pt2AlBi", "space_group": "I-42d", "property": "phonon spectrum", "method": {"name": "harmonic phonons by finite displacements in r²SCAN", "program": "The DFT code for the forces and phonopy 4.13 for the interpolation, with our own scripts for the force constants and sums", "known_error": "In our tests of r²SCAN on insulators without moments, the highest optical frequency at Γ, without any longitudinal shift, was typically 1.3% from the measured one (91 crystals) and the entropy at 298 K 1.2% (62), with nine in ten within about 6 and 4%, but one soft polar mode was 30% too low."}, "notes": ["The force constants are from frozen waves at 4 distinct wavevectors, on a superlattice that is at least 12 Å across.", "The LO–TO splitting is from Born charges and ε∞ found by perturbation theory with r²SCAN.", "The sums over the modes are given whether or not the crystal survives to each temperature, and leave out anharmonicity and thermal expansion.", "An instability between the calculated wavevectors could be missed, as could a weak one to a uniform strain.", "The Debye temperature is that of a Debye spectrum with the same mean frequency, and can lie far from the usual one, which rests on the sound waves.", "The dispersion's lines are in the reciprocal axes of the conventional cell, and run from Γ up to the wave that doubles the primitive cell. A point with * is interpolated, which is least sure for the lowest branches, and can make a real mode imaginary. At ζ = 0 the longitudinal modes have their shift for that direction.", "Wavevectors q are in the reciprocal axes of the conventional cell.", "The vibrations are calculated without spin–orbit coupling, which can shift them with such heavy atoms.", "The remaining notes are on the crystal's structure and ground state.", "In an intermetallic compound, boride, carbide or silicide of a transition metal, the gap in r²SCAN can be too wide as well as too narrow.", "With spin–orbit coupling a gap in r²SCAN is usually too narrow, so it needn't be nearer the real one than the gap without."], "structure": {"cell": {"a": 6.366, "c": 12.704}, "sites": [["Zr", "8c", 0, 0, 0.2454], ["Pt", "8d", 0.2289, 0.25, 0.125], ["Al", "4a", 0, 0, 0], ["Bi", "4b", 0, 0, 0.5]], "relaxed_in": "r²SCAN", "starting_structure": "a calculated one from the Open Quantum Materials Database"}, "values": {"has_imaginary_modes": false, "highest_frequency_cm-1": 301, "optical_frequencies_at_gamma_cm-1": [82, 82, 85, 97, 97, 103, 112, 114, 114, 115, 117, 117, 132, 141, 144, 153, 153, 171, 171, 178, 190, 196, 199, 206, 206, 215, 215, 272, 272, 279, 290, 290, 301], "frequencies_at_zone_boundary_cm-1": {"q = (0, 0, 1)": [58, 58, 59, 59, 94, 94, 96, 96, 99, 99, 113, 113, 118, 118, 120, 120, 135, 135, 161, 161, 165, 165, 183, 183, 207, 207, 211, 211, 214, 214, 273, 273, 288, 288, 292, 292], "q = (1/2, 0, 1/2)": [61, 63, 68, 69, 86, 87, 94, 95, 103, 106, 111, 113, 119, 123, 125, 128, 137, 144, 158, 165, 176, 177, 183, 188, 201, 203, 205, 208, 218, 219, 264, 271, 275, 284, 292, 298], "q = (1/2, 1/2, 0)": [72, 72, 76, 76, 77, 77, 86, 86, 108, 108, 123, 123, 126, 126, 135, 135, 138, 138, 172, 172, 176, 176, 186, 186, 198, 198, 214, 214, 219, 219, 266, 266, 269, 269, 295, 295]}, "dispersion_cm-1": {"(ζ, 0, 0)": {"ζ = 0": [0, 0, 0, 82, 82, 85, 97, 97, 103, 112, 114, 114, 115, 117, 117, 132, 141, 144, 153, 154, 171, 178, 180, 190, 196, 199, 206, 209, 215, 219, 272, 274, 279, 290, 293, 301], "ζ = 1/2*": [58, 61, 73, 76, 77, 85, 93, 99, 102, 107, 109, 113, 114, 123, 127, 130, 136, 144, 158, 165, 177, 181, 184, 188, 196, 200, 206, 209, 218, 220, 264, 271, 274, 286, 291, 298], "ζ = 1": [58, 58, 59, 59, 94, 94, 96, 96, 99, 99, 113, 113, 118, 118, 120, 120, 135, 135, 161, 161, 165, 165, 183, 183, 207, 207, 211, 211, 214, 214, 273, 273, 288, 288, 292, 292]}, "(ζ, ζ, 0)": {"ζ = 0": [0, 0, 0, 82, 82, 85, 97, 97, 103, 112, 114, 114, 115, 117, 117, 132, 141, 144, 153, 154, 171, 178, 180, 190, 196, 199, 206, 209, 215, 219, 272, 274, 279, 290, 293, 301], "ζ = 1/4*": [40, 45, 78, 80, 82, 88, 90, 92, 97, 107, 111, 115, 121, 122, 127, 135, 141, 142, 163, 165, 174, 179, 180, 192, 198, 199, 204, 210, 217, 217, 268, 269, 277, 284, 290, 300], "ζ = 1/2": [72, 72, 76, 76, 77, 77, 86, 86, 108, 108, 123, 123, 126, 126, 135, 135, 138, 138, 172, 172, 176, 176, 186, 186, 198, 198, 214, 214, 219, 219, 266, 266, 269, 269, 295, 295]}, "(0, 0, ζ)": {"ζ = 0": [0, 0, 0, 82, 82, 85, 97, 97, 106, 112, 114, 114, 115, 117, 117, 132, 141, 144, 153, 153, 171, 171, 178, 196, 199, 206, 206, 207, 215, 215, 272, 272, 280, 290, 290, 301], "ζ = 1/2*": [32, 32, 56, 76, 76, 88, 96, 96, 101, 112, 113, 113, 119, 119, 119, 126, 137, 139, 157, 157, 169, 169, 173, 193, 205, 207, 208, 208, 215, 215, 273, 273, 284, 289, 289, 299], "ζ = 1": [58, 58, 59, 59, 94, 94, 96, 96, 99, 99, 113, 113, 118, 118, 120, 120, 135, 135, 161, 161, 165, 165, 183, 183, 207, 207, 211, 211, 214, 214, 273, 273, 288, 288, 292, 292]}}, "density_of_states": {"bin_width_cm-1": 20, "percent_of_modes": [0, 1, 3, 8, 12, 12, 13, 4, 11, 7, 14, 0, 0, 8, 8, 0]}, "mean_frequency_cm-1": 161, "mean_frequency_by_element_cm-1": {"Zr": 181, "Pt": 116, "Al": 265, "Bi": 109}, "debye_temperature_of_the_mean_frequency_K": 310, "widest_gap_cm-1": 43, "branch_groups": [{"branches": 18, "range_cm-1": [0, 144], "kinetic_energy_percent": {"Pt": 56, "Bi": 30, "Zr": 13}}, {"branches": 12, "range_cm-1": [153, 221], "kinetic_energy_percent": {"Zr": 75, "Pt": 15}}, {"branches": 6, "range_cm-1": [264, 301], "kinetic_energy_percent": {"Al": 86, "Zr": 12}}], "zero_point_energy_meV_per_atom": 30.0, "vibrational_free_energy_meV_per_atom": {"50 K": 29, "100 K": 25, "200 K": 6, "298 K": -25, "600 K": -163, "1000 K": -404}, "vibrational_entropy_J_per_K_mol_atoms": {"50 K": 3.7, "100 K": 11.9, "200 K": 25.4, "298 K": 34.6, "600 K": 51.5, "1000 K": 64.1}, "isochoric_heat_capacity_J_per_K_mol_atoms": {"50 K": 7.7, "100 K": 16.2, "200 K": 22.0, "298 K": 23.5, "600 K": 24.6, "1000 K": 24.8}, "isochoric_specific_heat_at_298_K_J_per_g_K": 0.175, "mean_on_site_force_constant_N_per_m": {"Zr": 189, "Pt": 175, "Al": 115, "Bi": 163}, "rms_displacement_along_one_axis_at_298_K_Å": {"Zr": 0.065, "Pt": 0.067, "Al": 0.077, "Bi": 0.068}, "rms_displacement_along_one_axis_at_0_K_Å": {"Zr": 0.034, "Pt": 0.029, "Al": 0.05, "Bi": 0.029}, "rms_displacement_by_axis_at_298_K_Å": {"Zr": {"c": 0.064, "perpendicular to c": 0.066}, "Pt": {"c": 0.068, "perpendicular to c": 0.067}, "Al": {"c": 0.075, "perpendicular to c": 0.077}, "Bi": {"c": 0.069, "perpendicular to c": 0.067}}}, "ground_state": {"method": "r²SCAN", "program": "dft", "energy_above_hull_meV_per_atom": 0, "magnetic_order": "none"}, "notes_on_the_results": {"notes": ["The optical frequencies at Γ are without the shift of the longitudinal modes, which takes none above the highest.", "The zone's boundary is listed only where a wave doubles the cell. The softest mode there has 45% of its kinetic energy on Pt, 40% on Bi and 15% on Zr, and moves the atoms mostly perpendicular to c. Bi moves furthest."]}, "run_times": {"this_property": ["r²SCAN single point (12 atoms, 128 k-points): 20 s on 4 vCPUs (AMD EPYC).", "r²SCAN single point, 45 runs: from 12 s (12 atoms, 128 k-points) to 45 s (24 atoms, 64 k-points) on 16 vCPUs (AMD EPYC), summing to 21 min.", "r²SCAN DFPT permittivity and Born charges with their ground state (12 atoms, 5×5×5 k-mesh, further k-points of its own for the field's response): 30 s on 16 vCPUs (AMD EPYC).", "phonopy, phonon spectrum and thermal properties from given force constants (12 atoms): 2 s on 4 vCPUs (AMD EPYC).", "phonopy, phonon density of states from given force constants (12 atoms): 2 s on 4 vCPUs (AMD EPYC).", "phonopy, phonon dispersion from given force constants (12 atoms): 1 s on 4 vCPUs (AMD EPYC).", "Together these used 5.8 vCPU-hours."]}}